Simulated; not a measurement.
{"formula": "K4Ti4OI12", "space_group": "Cm", "property": "electric field gradients and quadrupole couplings", "method": {"name": "r²SCAN+U+rVV10 (U = 1.4 eV on Ti)", "program": "dft", "known_error": "In our tests on 74 crystals, none a known magnet or with a U, 83 quadrupole couplings lay typically 10% from the measured ones, but small ones can be far off, and in four salts with nearly degenerate d orbitals Fe's Mössbauer splittings were mostly 1.6 to 3 times too large."}, "notes": ["The gradients are for atoms at rest. Vzz is the tensor's principal value of largest size. A coupling is the size of eQVzz/h, for the isotope's tabulated quadrupole moment Q (Stone, IAEA, INDC(NDS)-0833, 2021). A site's number counts its element's sites in the structure's order.", "Spin–orbit coupling is left out, which can move the gradients at and beside I. In our tests it moved some heavy elements' by next to nothing, and Bi's in Bi₂Se₃ by over half.", "The gradients are those of the magnetic state, whose order, uneven filling of the orbitals or slight distortion can give a site a gradient or an asymmetry that the structure's symmetry forbids. Where it makes a site's atoms differ, the largest is given. An NQR line leaves out the hyperfine field of that order, which would split it.", "The remaining notes are on the crystal's structure and ground state.", "In our tests on five chlorides and bromides, the gap in r²SCAN with a U was up to 1.5 eV too narrow.", "r²SCAN+U+rVV10 can choose the wrong magnetic order, or give one to a crystal that really has none.", "A U can give moments to a compound with one d electron that really has none, as it does the metal SrVO₃, and VO₂, whose ions really pair.", "With a U, an order of the d orbitals can distort a crystal far more than it really does."], "caution": "Some of these results are doubtful; see the notes after them.", "structure": {"cell": {"a": 19.452, "b": 7.971, "c": 13.704, "beta": 134.72}, "sites": [["K", "2a", 0, 0, 0], ["K", "2a", 0.1644, 0, 0.5299], ["K", "2a", 0.3987, 0, 0.1646], ["K", "2a", 0.7651, 0, 0.3589], ["Ti", "2a", 0.4311, 0, 0.5854], ["Ti", "2a", 0.5523, 0, 0.878], ["Ti", "2a", 0.6174, 0, 0.6514], ["Ti", "2a", 0.7307, 0, 0.9394], ["O", "2a", 0.5868, 0, 0.7681], ["I", "2a", 0.225, 0, 0.3445], ["I", "2a", 0.5209, 0, 0.0554], ["I", "2a", 0.6438, 0, 0.4691], ["I", "2a", 0.9362, 0, 0.1825], ["I", "4b", 0.2002, 0.2518, 0.0568], ["I", "4b", 0.2632, 0.2523, 0.825], ["I", "4b", 0.4068, 0.25, 0.7062], ["I", "4b", 0.4661, 0.2465, 0.4727]], "relaxed_in": "r²SCAN+U+rVV10 (U = 1.4 eV on Ti)", "starting_structure": "a calculated one from the Materials Project"}, "values": {"sites": {"K1": {"Vzz_1e21_V_per_m2": -0.69, "asymmetry": 0.73, "isotope": "39K", "quadrupole_coupling_size_MHz": 1.01, "highest_NQR_line_MHz": 0.549}, "K2": {"Vzz_1e21_V_per_m2": -0.88, "asymmetry": 0.29, "isotope": "39K", "quadrupole_coupling_size_MHz": 1.29, "highest_NQR_line_MHz": 0.654}, "K3": {"Vzz_1e21_V_per_m2": -0.84, "asymmetry": 0.25, "isotope": "39K", "quadrupole_coupling_size_MHz": 1.23, "highest_NQR_line_MHz": 0.621}, "K4": {"Vzz_1e21_V_per_m2": -0.76, "asymmetry": 0.22, "isotope": "39K", "quadrupole_coupling_size_MHz": 1.1, "highest_NQR_line_MHz": 0.556}, "Ti1": {"Vzz_1e21_V_per_m2": 6.39, "asymmetry": 0.86, "isotope": "49Ti", "quadrupole_coupling_size_MHz": 38.2, "highest_NQR_line_MHz": 7.54}, "Ti2": {"Vzz_1e21_V_per_m2": -4.81, "asymmetry": 0.09, "isotope": "49Ti", "quadrupole_coupling_size_MHz": 28.7, "highest_NQR_line_MHz": 6.15}, "Ti3": {"Vzz_1e21_V_per_m2": -4.36, "asymmetry": 0.02, "isotope": "49Ti", "quadrupole_coupling_size_MHz": 26.0, "highest_NQR_line_MHz": 5.58}, "Ti4": {"Vzz_1e21_V_per_m2": -4.92, "asymmetry": 0.19, "isotope": "49Ti", "quadrupole_coupling_size_MHz": 29.4, "highest_NQR_line_MHz": 6.27}, "O": {"Vzz_1e21_V_per_m2": -3.45, "asymmetry": 0.1, "isotope": "17O", "quadrupole_coupling_size_MHz": 2.13, "highest_NQR_line_MHz": 0.639}, "I1": {"Vzz_1e21_V_per_m2": 18.7, "asymmetry": 0.12, "Vzz_axis": "towards a neighbouring Ti", "isotope": "127I", "quadrupole_coupling_size_MHz": 310, "highest_NQR_line_MHz": 92.9}, "I2": {"Vzz_1e21_V_per_m2": 21.0, "asymmetry": 0.38, "Vzz_axis": "towards a neighbouring Ti", "isotope": "127I", "quadrupole_coupling_size_MHz": 349, "highest_NQR_line_MHz": 102}, "I3": {"Vzz_1e21_V_per_m2": 19.8, "asymmetry": 0.39, "Vzz_axis": "towards a neighbouring Ti", "isotope": "127I", "quadrupole_coupling_size_MHz": 329, "highest_NQR_line_MHz": 96.1}, "I4": {"Vzz_1e21_V_per_m2": 20.6, "asymmetry": 0.41, "Vzz_axis": "towards a neighbouring Ti", "isotope": "127I", "quadrupole_coupling_size_MHz": 342, "highest_NQR_line_MHz": 99.4}, "I5": {"Vzz_1e21_V_per_m2": -24.3, "asymmetry": 0.82, "Vzz_axis": "at 88° to its shortest bond (to Ti)", "isotope": "127I", "quadrupole_coupling_size_MHz": 404, "highest_NQR_line_MHz": 110}, "I6": {"Vzz_1e21_V_per_m2": -26.1, "asymmetry": 0.74, "Vzz_axis": "at 88° to its shortest bond (to Ti)", "isotope": "127I", "quadrupole_coupling_size_MHz": 435, "highest_NQR_line_MHz": 120}, "I7": {"Vzz_1e21_V_per_m2": -24.0, "asymmetry": 0.9, "Vzz_axis": "at 88° to its shortest bond (to Ti)", "isotope": "127I", "quadrupole_coupling_size_MHz": 399, "highest_NQR_line_MHz": 107}, "I8": {"Vzz_1e21_V_per_m2": -24.1, "asymmetry": 0.76, "Vzz_axis": "at 89° to its shortest bond (to Ti)", "isotope": "127I", "quadrupole_coupling_size_MHz": 401, "highest_NQR_line_MHz": 110}}}, "ground_state": {"method": "r²SCAN+U+rVV10", "program": "dft", "energy_above_hull_meV_per_atom": 32, "magnetic_order": "antiferromagnetic"}, "notes_on_the_results": {"notes": ["By Löwdin's projections, I5's p orbital along the axis of Vzz holds 1.93 electrons, and the two across it 1.76 each on average; I6's p orbital along the axis of Vzz holds 1.93 electrons, and the two across it 1.75 each on average; I8's p orbital along the axis of Vzz holds 1.93 electrons, and the two across it 1.76 each on average. These counts move charge from anions to cations, so they compare only between sites with like neighbours, and to about 0.03 electron. In our tests an imbalance of under 0.2 electron followed the gradient poorly.", "Where the asymmetry is near 1, Vzz's sign and axis say little.", "The remaining notes are on the crystal's structure and ground state.", "The crystal's relaxation began in space group I4/m with 21 atoms in the primitive cell, and didn't keep that symmetry.", "Against the structure on which the magnetic orders were first compared, the lowest one's relaxation shifts atoms by up to 0.11 Å.", "The electrons with a U may settle in several states, and this is the lowest that a search found in this cell."]}, "run_times": {"this_property": ["r²SCAN+U+rVV10 single point with electric field gradients (42 atoms, 36 k-points, spin-polarised): 14 min on 16 vCPUs (AMD EPYC).", "r²SCAN+U+rVV10 single point (42 atoms, 36 k-points, spin-polarised): 21 min on 16 vCPUs (AMD EPYC).", "Together these used 9.4 vCPU-hours."]}}